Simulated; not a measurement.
{"formula": "YAlTeO6", "space_group": "P-31c", "property": "point defect", "of": {"defect": "Mg on Y's site"}, "method": {"name": "r²SCAN supercell at one k-point, searched from several starting structures in PBEsol, relaxed in VASP, given its energies by single points in our DFT code, corrected for its size, and set against HSE06's band edges", "program": "VASP 6.6.1 for the supercells' structures, with our DFT code for their energies, our DFT code for the band edges and the permittivity, and pydefect 0.10.1 for the correction", "known_error": "Twenty-four acceptors' levels were 0.26 eV from measured ones on average, and mostly too deep, and localised holes were up to 0.8 eV too deep; formation energies were 0.5 eV off for Schottky and Frenkel pairs, nearly all in halides, and a like calculation of neutral oxygen vacancies was 0.8 eV off. All those tests but the oxygen vacancies' had VASP's energies for the supercells, and not our DFT code's. The cells weren't relaxed again in our DFT code, which would usually change the energies only slightly. A capture's relaxation and emission peak are more sensitive to that."}, "notes": ["Charges from +3 to −1 were calculated, in a supercell of 72 atoms whose images lie 9.8 Å apart. There, at one mean-value k-point, away from Γ, VASP relaxed 16 defect structures with PBEsol, and then, with r²SCAN, the best at each charge that the defect held. A relaxation stops, often at its first step in the second functional, once it is predicted to gain under 4 meV more in the first or 8 meV in the second, and that gain is counted. One that runs out of steps may have up to 50 meV left. The size correction (after Kumagai and Oba) uses a static permittivity of 11.0 to 12.0 by axis.", "The remaining notes are on the crystal's structure and ground state.", "The gap in r²SCAN is typically 20 to 30% too narrow, by our tests."], "caution": "Some of these results are doubtful; see the notes after them.", "structure": {"cell": {"a": 5.017, "c": 9.79}, "sites": [["Y", "2b", 0, 0, 0], ["Al", "2c", "1/3", "2/3", 0.25], ["Te", "2d", "2/3", "1/3", 0.25], ["O", "12i", 0.002, 0.3666, 0.1421]], "relaxed_in": "r²SCAN", "starting_structure": "a calculated one from the Alexandria database"}, "values": {"host_band_gap_eV": 5.64, "stable_charges": [0, -1], "further_charges_may_be_stable": true, "transition_levels": [{"charges": "0/-1", "above_valence_band_eV": 1.49, "below_conduction_band_eV": 4.15, "kind": "hole localised at the defect"}], "formation_energy_with_fermi_level_at_valence_band_top_eV": {"+1": null, "0": 2.31, "-1": 3.8}, "formation_energy_with_fermi_level_in_mid_gap_eV": 0.98, "growth_for_these_energies": {"favours_the_defect": "most", "chemical_potentials_from_elements_at_0_K_eV": {"Mg": -5.21, "Y": -8.78}, "in_equilibrium_with": ["O₂ gas at 1000 K and 1 bar", "solid Al₂TeO₆ (structure by analogy)", "solid Mg₃TeO₆ from the Materials Project", "solid Mg₂Te₃O₈ from the Materials Project"]}, "unpaired_electrons": {"0": 1, "-1": 0}, "capture_of_a_carrier": {"charge_before": 0, "captures": "electron", "zero_phonon_line_eV": 4.15, "relaxation_energy_eV": 1.36, "mean_phonon_energy_meV": 63, "huang_rhys_factor": 21.6, "classical_barrier_to_nonradiative_capture_eV": 1.42, "emission_peak_if_radiative_eV": 2.79, "emission_width_at_300_K_eV": 0.75}}, "ground_state": {"method": "r²SCAN", "program": "our DFT code", "energy_above_hull_meV_per_atom": 0, "magnetic_order": "none"}, "notes_on_the_results": {"notes": ["Aligned by the mean electrostatic potential, HSE06's valence-band top lies 0.85 eV below r²SCAN's, and its conduction-band bottom 0.34 eV above r²SCAN's, whose gap is 4.44 eV with the supercell's settings. These values leave out spin–orbit coupling, which hardly changes the ground state's gap. Unless it is said below, a deep level stays put while those edges move, so its depth changes by that edge's shift.", "The formation energies and levels are from single points in our DFT code with r²SCAN, at the same k-point, on the structures that VASP relaxed: the perfect cell's and the defect's at charges of +3, +2, +1, 0 and −1, and also as the trapped hole distorts it. The elements' energies are our DFT code's too, as the chemical potentials are. The structures, the spins, the orbitals that decide which states count and the relaxation that follows a capture are VASP's. So are r²SCAN's own gap and band edges above, and the energy by which the perfect crystal traps a carrier, which therefore compares only roughly with the energies here.", "At the level (0/−1) the hole is localised on a single O (one with 1 Al, 1 Mg and 1 Te neighbours). Its energy is taken from the orbital that it empties, in the distorted cell with that orbital filled, since r²SCAN would spread it out, and moves with the valence-band top from r²SCAN to HSE06. It isn't known whether the defect can turn positive, since no starting structure put a second hole into the first one's distortion.", "At a charge of −1, it has 6 O at 2.26 Å, where Y had 6 O at 2.30 Å. At a charge of 0 the defect has the localised hole. 81% of its orbital is on one O. The O's bond to Al, of 1.91 Å, lengthens by 0.13 Å, its bond to Te, of 1.91 Å, lengthens by 0.14 Å, and its bond to Mg, of 2.27 Å, lengthens by 0.12 Å.", "At a charge of +1 it or the atoms near it can rearrange, but the best such structure that was found didn't come out stable: it has 6 O at 2.09 to 2.33 Å, where Y had 6 O at 2.30 Å, and one O atom has moved 1.0 Å off its site, and two O have formed a bond of 1.53 Å.", "At a charge of 0 the defect can capture an electron from the conduction-band bottom, which frees 4.15 eV. The atoms then move, by 2.3 amu^½ Å in mass-weighted distance, and give 1.36 eV to phonons, so the emission peaks at 2.79 eV. Of that relaxation, 0.40 eV is the correction for the cell's size, mostly for the ions' polarisation beyond it. The motion and its forces are only those within the cell. By the forces that set off that motion, the phonons' mean energy is 63 meV, and so the Huang–Rhys factor is 22. That makes the band 0.69 eV wide at half its height in the cold, and 0.75 eV at 300 K. The two states' parabolas cross 1.4 eV up, which is the classical barrier to capture without light. Any error in HSE06's gap passes into these energies. Stiff modes rule the phonons' mean energy, so the Huang–Rhys factor is a lower bound. The electron is taken from its band's edge, though by this method it first traps itself in this crystal, by 1.05 eV, which would lower the zero-phonon line by as much. In our tests in GaN, this method's emission peaks were 0.15 to 0.9 eV too low.", "At a charge of +2, r²SCAN's own state would be stable. It is left out, since this method can't put a further hole's energy on the same footing as the trapped first one's, so the defect may well turn positive.", "States at a charge of +3 and +2 aren't counted, since this method can't put a further, loosely held hole on the same footing as the trapped first one.", "By this method a hole also traps itself in the perfect crystal, by 0.84 eV, so no more than the rest of its depth binds it to the defect.", "O₂ is taken as no richer than at 1000 K and 1 bar, and all else is at 0 K. With the Fermi level less than 1.84 eV below the conduction-band bottom its energy is below zero, so it would form until it had pushed the Fermi level back.", "Only the nearest neighbours are listed, so longer bonds may be left out. HSE06 often makes so wide a gap too narrow, by a few tenths of an eV or, in the widest, by over 2 eV, so levels may lie further from one edge or both than is given, and one just inside the true gap may be missed. The edges' error also passes into the formation energies of charged states, and of those with a shallow or localised carrier.", "With two or more holes, this defect may have a lower structure than the search found, since two O atoms can then bond, and not every pair was tried. So the values that this is likeliest to change aren't given, and the others are for the structures that were found."]}, "run_times": {"this_property": ["Our DFT code, r²SCAN single point (18 atoms, 48 k-points): 6 s on 4 vCPUs (Intel Xeon 6975P-C).", "Our DFT code, HSE06 single point with band energies (18 atoms, 32 k-points, bands at 1 k-point): 27 s on 16 vCPUs (AMD EPYC).", "Our DFT code, r²SCAN single point with band energies (18 atoms, 108 k-points, bands at 4 k-points): 12 s on 4 vCPUs (Intel Xeon 6975P-C).", "Our DFT code, r²SCAN DFPT Γ-point phonons, permittivity and Born charges with their ground state (18 atoms, 48 k-points, further k-points of its own for the field's response): 51 s on 4 vCPUs (AMD EPYC 9R45).", "pydefect, finite-size charge corrections, 22 runs: 1 to 3 s each on 4 vCPUs, summing to 45 s.", "Our DFT code, r²SCAN single point, 7 runs (72 atoms, 1 k-point): from 28 s to 65 s (spin-polarised, charged cell) on 4 vCPUs (Intel Xeon), summing to 4.8 min.", "Our DFT code, r²SCAN single point with band energies (18 atoms, 108 k-points, bands at 14 k-points): 15 s on 4 vCPUs (Intel Xeon).", "Its runs, timed or not, include those on the perfect crystal, and any on an element, but not those behind its hull of competing phases."]}}